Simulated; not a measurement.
{"title": "A matched pair for the selective deposition of HfO₂: Hf(MeCp)₂Me₂, with SiMe₃(NMe₂) as the inhibitor, on W(110) and on SiO₂", "precursor": "Hf(MeCp)₂Me₂ [dimethylbis(methylcyclopentadienyl)hafnium]", "inhibitor": "SiMe₃(NMe₂) [(dimethylamino)trimethylsilane]", "co-reactant": "H₂O [water]", "series": ["Selective deposition: each precursor, after SiMe₃(NMe₂) [(dimethylamino)trimethylsilane], on two surfaces. The first is bare W(110), and the second is amorphous SiO₂ with 4.1 OH per nm²", "Selective deposition: Hf(MeCp)₂Me₂ [dimethylbis(methylcyclopentadienyl)hafnium], after each inhibitor, on two surfaces. The first is bare W(110), and the second is amorphous SiO₂ with 4.1 OH per nm²"], "method": "Plane-wave PAW DFT, on periodic slabs. Learned potentials quenched any glass and proposed the poses and paths, and r²SCAN+rVV10 refined the lowest, so it gives the structures, bond lengths and charges. The other functionals' energies are single points on those structures, with hybrids only where the slab has a gap. A lower pose or path may exist, and only a few sorts of first reaction were searched. On a layer those were up to three sorts at what is left of the surface, and one attack on the inhibitor.", "known_errors": "Such calculations failed our test of whether they predict a measured selectivity. A kinetic rule, which we fixed beforehand, turned their energies into a call of growth on one surface, on the other, or with no selectivity. It was right for 22 of 50 published cases (44%), where always saying “no selectivity” is right for 25. Of the 25 selective cases it got 6 and had 3 backwards, and it called 9 of the other 25 selective. Where all the functionals agreed it was right for 19 of 38. On 24 further cases it got 11, as does that same guess. This tests the slabs, the energies and that rule together, and says nothing of any one energy's accuracy. The simpler comparisons of rates that are given here weren't tested themselves, and neither they nor the methods' agreement should be read as a forecast of whether or where a film grows. Each surface is one small, ideal patch, which is taken to stay as it is. A rate is that of the most reactive site that was found, however scarce, so a face with few such sites can seem as reactive as one with many. Steps, grain boundaries, dirt, later reactions, the precursor's decomposition in the gas and the growth of nuclei are left out, so a ratio of first steps' rates isn't a film's selectivity. This method's transition states missed our check against measurements: r²SCAN+rVV10 put 18 of 19, mostly of small molecules on silicon and metals, lower against the gas than experiments do, and was off by 0.38 eV on average (76% of their mean size, or 3.7 decades in a rate at 250 °C), and rev-vdW-DF2 by 0.30 eV (59%). A second check judged r²SCAN+rVV10's mean errors by pass marks that we fixed beforehand. Its measurements are mostly of small molecules, and its desorptions mostly of weakly bound ones, near 200 K. The 55 free-energy barriers to desorption from metals were 22% off, mostly too high, which passes, but is no better than guessing one value for all (rev-vdW-DF2 was 30% off, mostly too low, and misses). Without Au and Ag r²SCAN+rVV10's error is 32%, which would miss. The 31 on bare oxides and graphite were 18% off, which passes (rev-vdW-DF2 was 29% off, and misses). The 20 prefactors of desorption were 1.5 decades off, mostly too high, which only just passes, but is no better than guessing one value for all. The 16 free-energy barriers to a first reaction on metals were 26% off, mostly too low, which misses (rev-vdW-DF2 was 26% off, mostly too low, and misses). The 14 free-energy barriers to a layer's decomposition on metals were 51% off, mostly too high, which misses, and is no better than guessing one value for all (rev-vdW-DF2 was 50% off, and misses). The worst was four times too high, in a perfect layer that left its fragments no free site, and 3 more layers gave no value. The 10 chances that a precursor reacts at a collision were 4.2 decades off, too high in 8, which misses, and is no better than guessing one value for all (rev-vdW-DF2 was 4.0 decades off, too high in 8, and misses). About half of those references are our estimates from the dose that saturates a face, whereas the calculation is for its best site. The 12 chances that H₂ or CH₄ reacts at a collision with a metal were 1.6 decades off, too high in 12, which passes (rev-vdW-DF2 was 1.0 decades off, too high in 10, and passes). The 43 full layers' densities were 27% off, which misses. On metals the outcome was right for 42 of 43 molecules that react on heating, and 18 of 27 that leave whole, which misses. Another 5 of its slowest cases hadn't ended. No rate was checked for a precursor of Mo, Ru or Hf, on a native oxide, or for any precursor on a layer. The SiO₂ slab isn't in its lowest form. The values here count from the slab as it was prepared, unless they say otherwise.", "definitions": "Energies are electronic ones, in eV, with no zero-point term. A binding energy, a top and a reaction energy count from the surface and the molecule apart, and are negative where they lie lower. A reaction's top is its highest saddle, or what stands in for one, and its products may lie higher still. Its barrier is that top above the whole molecule's bound state, as it's given. No barrier was searched between that state and the gas or a path's start, so the desorption barrier is taken as the binding's size. A reaction's values are those of the site where its path was followed, and its product may lie lower at another. A table of the fastest reaction's rates takes each method's own fastest at each temperature. But on a layer each reaction's way in from the gas was followed too, and gives the top where it's the harder step. A layer's loss counts from the intact layer, with any co-reactant apart. It's that of one of the better-held molecules, so a weaker one may go sooner, and the last ones later. A method that has no value for it is given r²SCAN+rVV10's in the fates. Those and the uptakes are a freshly dosed layer's, before any co-reactant. A star marks what is bound to the surface, and ·H a molecule or ligand that has taken up a hydrogen.", "rates": {"about": "Rates are by transition-state theory, from each named method's energies on r²SCAN+rVV10's structures, with a value for each temperature. The spread is the range of the methods' logarithms. rev-vdW-DF2 and optB88-vdW are close kin, so their agreement shows little. Gases are ideal, with their translation, rigid rotation, symmetry number and spin. Calculated vibrations are r²SCAN+rVV10's harmonic ones, of the whole molecule and of the surface's light atoms that it engages. A small imaginary one counts as real, and any under 50 cm⁻¹ is raised to that. Estimated vibrations come from a rule of ours, which turns a gas's rigid motions into soft vibrations and is fitted to calculated ones, so their prefactors are only typical ones. On 919 calculated states, most of them outside that fit, it misses the free energy's thermal part by 12% on average (about 13-fold in a rate at 280 °C), and by far more with bulky ligands, so it's shifted to match a like calculated state where there is one. For a bulky precursor that is bonded or reacting on an insulator's layer, that shift instead comes from fits of ours to how tightly its structure is held, made on about 4,000 calculated states. With each face left out in turn, they miss those states' thermal part by 5% on average (about threefold in a rate at 250 °C). They're less sure in the most crowded states, and at a top that is no saddle. On a conductor's layer the same fits are used, and are less sure, since they were made on insulators. They're corrected there by half of their mean miss on the clean face, for that precursor or else for others. Every site is taken to cover 0.2 nm², to match the calculated one, to ignore its neighbours and to trap each molecule that strikes it while it's empty. Desorption follows from that by detailed balance. “At once” marks a constant over kT/h, about 10¹³ s⁻¹, where this theory fails and no spread is given. A reaction's rate is how fast an unreacted site is converted for good, if that were its only reaction. A product can fall back until its by-product leaves, or until a further step uses it up, which is assumed to take a second. Only the time that a site spends unreacted is counted, so a rate can exceed that step's. A layer's group that leaves as a molecule counts as lost only once it's in the gas. An H atom that splits off an arriving molecule on a metal is assumed not to return. The rate includes the wait for a molecule, so it can't exceed the collisions, and methods that all reach that limit may still differ on the barrier. Tunnelling, other conformers and a weakly bound molecule's free gliding are left out, so the spread isn't the whole error. These are single steps on an ideal face, and not rates of growth.", "celsius": [150, 250, 350], "pressures_Pa": {"precursor": 10, "inhibitor": 100, "co-reactant": 100}}, "surfaces": {"W(110)": {"is": "bare W(110)", "work_function_eV": {"r²SCAN+rVV10": 4.99}}, "SiO₂": {"is": "amorphous SiO₂ with 4.1 OH per nm²", "note": "This is one patch of 1.5 nm² of one glass, whose sites differ from each other and from other patches'. It has strained small rings, and hollows about 5 Å deep.", "slab's_band_edges_from_the_vacuum_eV": {"r²SCAN+rVV10": {"highest_filled": -8.15, "lowest_empty": -1.93}, "HSE06-D3(BJ)": {"highest_filled": -9.09, "lowest_empty": -1.75}}}}, "inhibitor_on_the_clean_surfaces": {"W(110)": {"whole_molecule": {"shortest_distances_Å": {"its N to the face's W": 2.41}, "its_most_stretched_bond": "Si–N, by 6%", "bader_charge_of_the_bound_molecule_e": -0.08, "binding_energy_eV": {"r²SCAN+rVV10": -1.38, "rev-vdW-DF2": -1.11, "optB88-vdW": -1.14, "spread": "0.27 eV (20%)"}, "vibrations": "calculated", "desorption": {"log10_prefactor_per_second_at_250_C": 19.1, "log10_rate_constant_per_second": {"r²SCAN+rVV10": [3.1, 6.2, 8.3], "rev-vdW-DF2": [6.4, 8.8, 10.5], "optB88-vdW": [6.1, 8.6, 10.2], "spread": [3.3, 2.6, 2.2]}}}, "fastest_reaction_by_r²SCAN+rVV10_at_250_C": {"equation": "SiMe₃(NMe₂) → C₅H₁₄NSi* + H*, by C–H scission", "doubts": ["Some of these results are doubtful; see the notes after them."], "sort": "scission of one of its C–H bonds", "lengths_at_its_top_Å": {"C–H, parting": 1.39}, "bader_charge_of_the_gas's_atoms_at_its_end_e": -1.13, "vibrations": "calculated", "log10_prefactor_per_second_at_250_C": 12.1, "notes_on_the_results": {"doubts": ["Its reaction energy is that of a lower form of the product, to which no way was calculated."]}}, "other_reactions": [{"equation": "SiMe₃(NMe₂) → SiMe₃* + NMe₂*", "doubts": ["Some of these results are doubtful; see the notes after them."], "notes_on_the_results": {"doubts": ["No path was found.", "On its path the molecule comes near its periodic image, so the values include that contact."]}}]}, "SiO₂": {"cell": "1.45 nm², 101 atoms before the gas, 1×1 k-points and 540 eV", "whole_molecule": {"shortest_distances_Å": {"its N to the face's H": 1.61}, "its_most_stretched_bond": "Si–N, by 3%", "bader_charge_of_the_bound_molecule_e": 0.12, "binding_energy_eV": {"r²SCAN+rVV10": -1.08, "rev-vdW-DF2": -1.06, "optB88-vdW": -1.3, "HSE06-D3(BJ)": -1.18, "ωB97M-V": -1.06, "spread": "0.24 eV (22%)"}, "vibrations": "calculated", "desorption": {"log10_prefactor_per_second_at_250_C": 18.4, "log10_rate_constant_per_second": {"r²SCAN+rVV10": [6.5, 8.8, 10.3], "rev-vdW-DF2": [6.8, 9.0, 10.5], "optB88-vdW": [4.0, 6.7, 8.6], "HSE06-D3(BJ)": [5.4, 7.9, 9.6], "ωB97M-V": [6.9, 9.1, 10.6], "spread": [2.9, 2.4, 2.0]}}}, "fastest_reaction_by_r²SCAN+rVV10_at_250_C": {"equation": "O–H* + SiMe₃(NMe₂) → O–SiMe₃* + HNMe₂", "doubts": ["Some of these results are doubtful; see the notes after them."], "sort": "exchange of its NMe₂ with the face's O–H", "lengths_at_its_top_Å": {"O–H, parting": 2.16, "H–N, forming": 1.02, "Si–O, forming": 1.93}, "reaction_energy_with_the_by_product_in_the_gas_eV": {"r²SCAN+rVV10": -0.99, "rev-vdW-DF2": -0.92, "optB88-vdW": -1.02, "HSE06-D3(BJ)": -1.01, "ωB97M-V": -1.0, "spread": "0.10 eV (10%)"}, "desorption_barrier_of_the_by_product_eV": {"r²SCAN+rVV10": 0.51, "rev-vdW-DF2": 0.47, "optB88-vdW": 0.66, "HSE06-D3(BJ)": 0.54, "ωB97M-V": 0.54, "spread": "0.19 eV (37%)"}, "vibrations": "calculated", "log10_prefactor_per_second_at_250_C": 12.1, "notes_on_the_results": {"doubts": ["An approximate top stands in for its transition state, so its rate is rough.", "Its top is a saddle that a separate search of ours found, and wasn't converged again here."]}}}}, "inhibitor_layers": {"W(110)": {"form": "a layer of SiC₅H₁₄N from SiMe₃(NMe₂), held by C–W and N–W bonds (SiMe₃(NMe₂) → SiC₅H₁₄N* + ½ H₂)", "molecules_in_the_cell": 3, "molecules_per_nm2": 2.0, "height_Å": 5.4, "bonds_to_the_face": {"Si–W": {"for_each_molecule": 0.3, "mean_Å": 3.18}, "C–W": {"for_each_molecule": 2.3, "mean_Å": 2.36}, "N–W": {"for_each_molecule": 1.0, "mean_Å": 2.4}}, "share_of_the_face_hidden_from_above": 0.84, "widest_opening_from_above_Å": 1.4, "widest_opening_with_one_missing_Å": 7.0, "energy_of_adding_the_first_eV": {"r²SCAN+rVV10": -1.63, "rev-vdW-DF2": -1.39, "optB88-vdW": -1.34, "spread": "0.29 eV (18%)"}, "loss_by_heat": {"equation": "C₅H₁₄NSi* → CH₂* + C₄H₁₂NSi*", "doubts": ["Only the scission of one of each molecule's Si–C bonds was searched. Its other bonds may part far sooner.", "Some of these results are doubtful; see the notes after them."], "vibrations": "calculated and estimated", "log10_rate_of_crossing_its_top_per_molecule_per_second": {"r²SCAN+rVV10": [10.7, 11.0, 11.3], "rev-vdW-DF2": [10.5, 10.9, 11.1], "optB88-vdW": [9.7, 10.2, 10.6], "spread": [1.0, 0.8, 0.7]}, "notes_on_the_results": {"doubts": ["By r²SCAN+rVV10 at 250 °C its product mostly falls back, so its rate of crossing is an upper limit on its decomposing by this path.", "In C₅H₁₄NSi* → CH₂* + C₄H₁₂NSi* nothing was followed to the gas. Its products lie where the path ended, which may be far above their lowest places. So the molecule may decompose nearly as fast as it crosses that top."]}}, "loss_by_H₂O": {"equation": "C₅H₁₄NSi* + H₂O → SiMe₃(NMe₂) + OH*", "doubts": ["Some of these results are doubtful; see the notes after them."], "reaction_energy_with_the_by_product_in_the_gas_eV": {"r²SCAN+rVV10": 0.43, "rev-vdW-DF2": 0.32, "optB88-vdW": 0.3, "spread": "0.13 eV (30%)"}, "the_same_with_the_product_settled_to_a_lower_form_which_the_rates_do_not_use_eV": {"r²SCAN+rVV10": 0.1, "rev-vdW-DF2": 0.02, "optB88-vdW": 0.02, "spread": "0.08 eV (80%)"}, "vibrations": "calculated", "log10_rate_per_molecule_per_second": {"r²SCAN+rVV10": [-1.4, -0.8, -0.4], "rev-vdW-DF2": [-1.6, -1.0, -0.5], "optB88-vdW": [-0.6, -0.1, 0.2], "spread": [1.0, 0.9, 0.7]}, "notes_on_the_results": {"doubts": ["The layer is crowded, in that its weakest molecule gains 0.3 eV less than a lone one in r²SCAN+rVV10. Any one molecule's loss can relieve that, so a fast loss may only thin the layer."]}}}, "SiO₂": {"form": "a layer of SiC₃H₉ from SiMe₃(NMe₂), held by Si–O bonds, in place of some of the face's H (SiMe₃(NMe₂) + H* → SiC₃H₉* + C₂H₇N)", "molecules_in_the_cell": 4, "molecules_per_nm2": 2.8, "height_Å": 3.1, "bonds_to_the_face": {"Si–O": {"for_each_molecule": 1.0, "mean_Å": 1.67}}, "share_of_the_face_hidden_from_above": 0.79, "widest_opening_from_above_Å": 3.2, "widest_opening_with_one_missing_Å": 5.1, "face's_protons_left_in_the_cell": {"O–H": 2}, "energy_of_adding_the_first_eV": {"r²SCAN+rVV10": -1.06, "rev-vdW-DF2": -0.97, "optB88-vdW": -1.11, "HSE06-D3(BJ)": -1.12, "ωB97M-V": -1.06, "spread": "0.15 eV (14%)"}, "loss_by_heat": {"equation": "C₃H₉OSi* + H* → C₃H₁₀OSi", "doubts": ["Some of these results are doubtful; see the notes after them."], "reaction_energy_with_the_by_product_in_the_gas_eV": {"r²SCAN+rVV10": 2.16, "rev-vdW-DF2": 1.95, "optB88-vdW": 2.21, "HSE06-D3(BJ)": 2.31, "ωB97M-V": 2.17, "spread": "0.36 eV (17%)"}, "vibrations": "calculated and estimated", "log10_rate_per_molecule_per_second": {"r²SCAN+rVV10": [-5.6, -1.4, 1.1], "rev-vdW-DF2": [-3.7, -0.4, 1.9], "optB88-vdW": [-6.0, -1.5, 1.2], "HSE06-D3(BJ)": [-7.2, -2.5, 0.2], "ωB97M-V": [-5.7, -1.7, 0.8], "spread": [3.5, 2.1, 1.7]}, "notes_on_the_results": {"doubts": ["Its top has no imaginary vibration among the atoms that were moved, so it's very flat, or needs more of the face to move.", "A path with a saddle 0.28 eV lower was passed over, for its poorer product or its other stages.", "The step C₃H₉OSi* + H* → C₃H₁₀OSi uses up a cell's 2 remaining acidic H, so by itself it can take at most 2 of its 4 molecules, and only thins the layer.", "The layer is crowded, in that its weakest molecule gains 0.4 eV less than a lone one in r²SCAN+rVV10. Any one molecule's loss can relieve that, so a fast loss may only thin the layer."]}}, "loss_by_H₂O": {"equation": "C₃H₉Si* + H₂O → C₃H₁₀OSi + H*", "doubts": ["Some of these results are doubtful; see the notes after them."], "reaction_energy_with_the_by_product_in_the_gas_eV": {"rev-vdW-DF2": 0.29, "optB88-vdW": 0.51, "HSE06-D3(BJ)": 0.46, "ωB97M-V": 0.45}, "vibrations": "calculated", "log10_rate_per_molecule_per_second": {"rev-vdW-DF2": [-12.5, -9.8], "HSE06-D3(BJ)": [-14.0, -11.0, -9.0], "ωB97M-V": [-13.4, -10.5, -8.6]}, "notes_on_the_results": {"doubts": ["The layer is crowded, in that its weakest molecule gains 0.4 eV less than a lone one in r²SCAN+rVV10. Any one molecule's loss can relieve that, so a fast loss may only thin the layer."]}}}}, "precursor_on_a_full_layer": {"SiO₂": {"note": "These take the layer as given, though r²SCAN+rVV10 doesn't show it to stay at 350 °C.", "cell": "1.45 nm², with 149 atoms in the slab and its layer, 1×1 k-points and a cutoff of 540 eV", "not_searched": ["The clean face's reaction O–H* + Hf(MeCp)₂Me₂ → O–Hf(MeCp)Me₂* + MeCpH wasn't searched here."], "whole_molecule": {"shortest_distances_Å": {"its H to an inhibitor's H": 2.22}, "height_of_its_Hf_above_the_undisturbed_layer's_highest_heavy_atom_Å": 2.8, "bader_charge_of_the_bound_molecule_e": 0.0, "binding_energy_eV": {"r²SCAN+rVV10": -0.63, "rev-vdW-DF2": -0.59, "optB88-vdW": -0.88, "HSE06-D3(BJ)": -0.72, "ωB97M-V": -0.74, "spread": "0.29 eV (46%)"}, "vibrations": "estimated", "desorption": {"log10_rate_constant_per_second": {"r²SCAN+rVV10": [12.1, "at once", "at once"], "rev-vdW-DF2": [12.6, "at once", "at once"], "optB88-vdW": [9.2, 11.0, 12.1], "HSE06-D3(BJ)": [11.1, 12.5, "at once"], "ωB97M-V": [10.8, 12.3, "at once"], "spread": [3.4, null, null]}}}, "other_reactions": [{"equation": "O–[C₃H₉Si]* + Hf(MeCp)₂Me₂ → O–Hf(MeCp)₂Me* + [C₃H₉Si]Me, where the inhibitor's group is in square brackets", "doubts": ["Its way in between the inhibitors wasn't followed all the way from the gas, and may have a higher point."], "r²SCAN+rVV10": {"reaction_energy_with_the_by_product_in_the_gas_eV": -0.75}}]}}, "precursor_on_a_layer_with_one_molecule_missing": {"W(110)": {"note": "These take the layer as given, though r²SCAN+rVV10 doesn't show it to stay at 150 or 250 or 350 °C.", "cell": "1.48 nm², with 126 atoms in the slab and its layer, 2×2 k-points and a cutoff of 510 eV", "not_searched": ["No further reaction was searched, since in the learned potential the precursor reacts freely with the face itself."], "whole_molecule": {"shortest_distances_Å": {"its Hf to the face's W": 2.87, "its C to the face's W": 2.2}, "height_of_its_Hf_above_the_undisturbed_layer's_highest_heavy_atom_Å": -2.3, "bader_charge_of_the_bound_molecule_e": -1.34, "binding_energy_eV": {"r²SCAN+rVV10": -1.92, "rev-vdW-DF2": -1.5, "optB88-vdW": -1.36, "spread": "0.56 eV (29%)"}, "vibrations": "estimated", "desorption": {"log10_prefactor_per_second_at_250_C": 20.2, "log10_rate_constant_per_second": {"r²SCAN+rVV10": [-3.2, 1.3, 4.3], "rev-vdW-DF2": [1.7, 5.3, 7.7], "optB88-vdW": [3.4, 6.7, 8.8], "spread": [6.6, 5.4, 4.5]}}}, "fastest_reaction_by_r²SCAN+rVV10_at_250_C": {"equation": "Hf(MeCp)₂Me₂ → C₁₄H₁₉Hf* + H*, by C–H scission, where the product has changes beyond this equation (1 CH₃ parted from the Hf)", "doubts": ["Some of these results are doubtful; see the notes after them."], "sort": "scission of one of its C–H bonds", "lengths_at_its_top_Å": {"C–H, parting": 1.42}, "vibrations": "estimated", "notes_on_the_results": {"doubts": ["Other bonds changed too, or an inhibitor was pushed up, and the energies include that."]}}}, "SiO₂": {"note": "These take the layer as given, though r²SCAN+rVV10 doesn't show it to stay at 350 °C.", "cell": "1.45 nm², with 137 atoms in the slab and its layer, 1×1 k-points and a cutoff of 540 eV", "not_searched": ["The clean face's reaction O–H* + Hf(MeCp)₂Me₂ → O–Hf(MeCp)Me₂* + MeCpH wasn't searched here."], "whole_molecule": {"shortest_distances_Å": {"its H to the face's O": 2.38}, "height_of_its_Hf_above_the_undisturbed_layer's_highest_heavy_atom_Å": 2.2, "bader_charge_of_the_bound_molecule_e": 0.01, "binding_energy_eV": {"r²SCAN+rVV10": -0.83, "rev-vdW-DF2": -0.8, "optB88-vdW": -1.13, "HSE06-D3(BJ)": -0.96, "ωB97M-V": -0.94, "spread": "0.33 eV (40%)"}, "vibrations": "estimated", "desorption": {"log10_prefactor_per_second_at_250_C": 18.4, "log10_rate_constant_per_second": {"r²SCAN+rVV10": [9.8, 11.4, 12.5], "rev-vdW-DF2": [10.2, 11.8, 12.8], "optB88-vdW": [6.3, 8.6, 10.2], "HSE06-D3(BJ)": [8.3, 10.2, 11.5], "ωB97M-V": [8.5, 10.4, 11.7], "spread": [3.9, 3.2, 2.6]}}}, "fastest_reaction_by_r²SCAN+rVV10_at_250_C": {"equation": "O–H* + Hf(MeCp)₂Me₂ → O–Hf(MeCp)₂Me* + CH₄", "sort": "exchange of its Me with the face's O–H", "lengths_at_its_top_Å": {"O–H, parting": 1.18, "Hf–C, parting": 2.51, "H–C, forming": 1.42, "Hf–O, forming": 2.65}, "reaction_energy_with_the_by_product_in_the_gas_eV": {"r²SCAN+rVV10": -1.91, "rev-vdW-DF2": -1.77, "optB88-vdW": -2.17, "HSE06-D3(BJ)": -1.94, "ωB97M-V": -2.05, "spread": "0.40 eV (21%)"}, "desorption_barrier_of_the_by_product_eV": "The products lie under 0.1 eV higher apart than where the path ended, which may be a strained state.", "vibrations": "calculated and estimated", "log10_prefactor_per_second_at_250_C": 12.2}}}, "comparison": {"about": "These are calculated steps on ideal slabs, and no forecast of whether or where a film grows, even where the methods agree. A rule that we built on such steps called 22 of 50 published cases of selective deposition rightly (44%), where always saying “no selectivity” gets 25. What follows comes from the same states as the rates above. The precursor's uptake is how often an empty site gains it for at least a second. Where the bound molecule stays that long, every collision is assumed to count, less any that a calculated saddle before that state turns back. Otherwise it's the collisions times the chance of its likeliest reaction that leaves its central atom there. It has a range where a product can fall back or carry that atom off, or where the whole molecule, if it ignored its neighbours, would fill most sites but leaves within a second, as the further step that uses that state up takes a second or no time. Where r²SCAN+rVV10 has a by-product leave within that second, its calculated exit is the further step, and gives no range. By our own criterion the inhibitor stays where a lone molecule takes the layer's form within 100 s at 100 Pa, and then can't return to the gas within a second. A form that loses an H to a metal, or an acidic one to a bare metallic nitride's N or a metal's adsorbed O (whose hop to the metal is assumed), stays instead unless it's over 0.2 eV uphill in free energy, with that H adsorbed or gone as H₂ at 0.1 Pa, and always where we lack the H's energy. The layer is then taken to be complete, unless heat removes one of its molecules, or takes one over the top of a scission on a metal (other than a β hydrogen's), within a second, which may only thin it, and the precursor then has no rate. Nor has it where a form that wouldn't last crosses such a top, or loses one of two fragments other than H, sooner than it returns to the gas. Otherwise, where no form stays the surface is taken to be clean, though a few molecules may still break there, and where only another form does, whose layer wasn't calculated, the precursor has no rate. A layer is full by our own cut-off on what a further molecule gains, and a missing molecule's site is as it was before the inhibitor came. Further bonds, cross-links and reactions of a molecule's leftover ligands are left out, and only a few sorts of loss were searched. A form that has given off a by-product is assumed not to return, though on a hydroxylated oxide it might, by taking a neighbouring OH's proton.", "the_inhibitor's_fate": {"W(110)": {"note": "These leave out a possible way of decomposing, which wasn't searched.", "r²SCAN+rVV10": ["thins or decomposes", "thins or decomposes", "thins or decomposes"], "rev-vdW-DF2": ["thins or decomposes", "thins or decomposes", "thins or decomposes"], "optB88-vdW": ["thins or decomposes", "thins or decomposes", "thins or decomposes"]}, "SiO₂": {"r²SCAN+rVV10": ["stays", "stays", "is thinned by heat"], "rev-vdW-DF2": ["stays", "stays", "is thinned by heat"], "optB88-vdW": ["stays", "stays", "is thinned by heat"], "HSE06-D3(BJ)": ["stays", "stays", "is thinned by heat"], "ωB97M-V": ["stays", "stays", "is thinned by heat"]}}, "log10_of_the_precursor's_uptake_on_W(110)_over_that_on_SiO₂": {"without the inhibitor": {"r²SCAN+rVV10": [0.7, 1.7, 2.4], "rev-vdW-DF2": [1.4, 2.3, 2.9], "optB88-vdW": [0.0, 0.1, 0.4], "spread": [1.4, 2.2, 2.5]}}, "at_250_C": {"the inhibitor": "By r²SCAN+rVV10, on W(110) the inhibitor thins or decomposes, and on SiO₂ it stays. On W(110) heat breaks up a better-held molecule of the layer in very roughly 10^-11 s (C₅H₁₄NSi* → CH₂* + C₄H₁₂NSi*, -0.3 eV), though its fragments may rejoin. What that leaves can differ from the calculated gap. On W(110) H₂O removes a better-held molecule of the layer in about 10^1 s (C₅H₁₄NSi* + H₂O → SiMe₃(NMe₂) + OH*, +0.4 eV), which may only thin it, as it's crowded. What that leaves can differ from the calculated gap. On SiO₂ the inhibitor's own barrier is rough, as its top is no saddle. On SiO₂ heat removes a better-held molecule of the layer in very roughly 10^1 s (C₃H₉OSi* + H* → C₃H₁₀OSi, +2.2 eV), but that uses up the acidic H, and so only thins it. What that leaves can differ from the calculated gap. On SiO₂ one more molecule would still lower the free energy, by about 0.5 eV. On SiO₂ our full layer is denser than most measured trimethylsilyl layers on silica, so a real one may block far less.", "without the inhibitor": "By r²SCAN+rVV10, on W(110) the precursor binds by 2.8 eV and stays, and is assumed to be taken up at every collision, which is an upper limit, as any barrier on its way in is left out. On W(110) its bound state already has a bond far longer than in the gas, and so is partly reacted. On SiO₂ the precursor is taken up by reacting (O–H* + Hf(MeCp)₂Me₂ → O–Hf(MeCp)₂Me* + CH₄), at about 10^2 s⁻¹. Its calculated uptake is at least tenfold faster on W(110) by r²SCAN+rVV10 and rev-vdW-DF2, but within tenfold on the two by optB88-vdW. It's over 1 s⁻¹ on both by all 3 methods."}}, "run_times": {"about": "Measured hours of all the calculations that this pair draws on, most of which other records share. A card is a GPU.", "programs": ["dft", "dft", "PET-MAD-S 1.6.0", "dft-python", "simple-dftd3 1.7"], "r²SCAN+rVV10": {"core_hours": 2062.11, "card_hours": 1.55}, "rev-vdW-DF2": {"core_hours": 136.04}, "optB88-vdW": {"core_hours": 140.36}, "HSE06-D3(BJ)": {"core_hours": 4.52, "card_hours": 0.24}, "ωB97M-V": {"core_hours": 15.87, "card_hours": 0.48}, "searches, and other runs": {"core_hours": 587.37, "card_hours": 0.26}}}